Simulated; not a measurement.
{"formula": "MnNbF6", "space_group": "Fm-3m", "property": "orbital make-up of the electronic states", "method": {"name": "r²SCAN+U (U = 1.7 eV on Mn), with Löwdin's projections of the states", "program": "our DFT code", "known_error": "In our tests on eleven compounds of Cr to Ni, VASP's U, which acts on other orbitals than our DFT code's, gave the d states 1 to 9 points more of the valence edge, in one made the lowest empty state another band's, and moved the d states' centre up by up to 0.4 eV and the anion's p down by up to 0.6 in the five where those were compared, while another choice of orbitals often changes a share by 10 to 60% of itself."}, "notes": ["Our DFT code projects the states on free atoms' orbitals, made orthogonal by Löwdin's method, and our own script averages over energy, so counts and shares are approximate.", "A shell's centre is the mean energy of the middle 80% of its filled states, over all its element's atoms, and its marks are the means around their 10% and 90% points. Its count includes its share of the bonds, so a formally empty shell has one too.", "What a shell has below the lowest energy that is counted, as in the 2s bands of N, O and F, is left out, so its count can be short.", "Energies are from the valence-band top, and states are counted down to −12 eV. A shell may have gaps between its marks, so its centre is a mean and needn't be a level. Weight in a distant band can pull a mark far out, and the centre too.", "The U lowers the filled states of the shell that it acts on and raises the empty ones, so these figures depend on its size.", "The shares of the highest filled and the lowest empty state are means over any states that are degenerate with them. Those within 0.3 eV can differ, since a flatter band nearby can outweigh that state.", "The rest of the states lies in shells that aren't named, such as most elements' outer s, or in no orbital, as between the atoms. Most metals' empty p shells aren't projected on, so their neighbours' counts and shares take in part of that weight.", "The remaining notes are on the crystal's structure and ground state.", "r²SCAN+U can choose the wrong magnetic order, or give one to a crystal that really has none."], "caution": "The crystal's structure or ground state is in some doubt; see the notes after the results.", "values": {"filled_shells": {"Mn 3d": {"electrons_per_atom": 5.1, "centre_eV": -4.03, "lower_mark_eV": -7.5, "upper_mark_eV": -2.7}, "Nb 4d": {"electrons_per_atom": 2.5, "centre_eV": -5.75, "lower_mark_eV": -9.1, "upper_mark_eV": -0.1}, "F 2p": {"electrons_per_atom": 5.6, "centre_eV": -6.88, "lower_mark_eV": -8.6, "upper_mark_eV": -5.6}}, "shares_within_0.3_eV_of_the_valence_band_top_percent": {"Nb 4d": 74, "F 2p": 20, "Mn 3d": 1, "the rest": 5}, "shares_within_0.3_eV_of_the_conduction_band_bottom_percent": {"Nb 4d": 75, "F 2p": 18, "Mn 3d": 1, "the rest": 6}, "shares_of_the_highest_filled_state_percent": {"Nb 4d": 76, "F 2p": 22, "the rest": 2}, "shares_of_the_lowest_empty_state_percent": {"Nb 4d": 76, "F 2p": 17, "Mn 3d": 2, "the rest": 5}}, "structure": {"cell": {"a": 8.187}, "sites": [["Mn", "4a", 0, 0, 0], ["Nb", "4b", 0.5, 0.5, 0.5], ["F", "24e", 0.2576, 0, 0]], "relaxed_in": "r²SCAN+U (U = 1.7 eV on Mn)", "starting_structure": "a calculated one from the Materials Cloud three-dimensional crystals database, as copied in the data set Massive Atomic Diversity"}, "ground_state": {"method": "r²SCAN+U", "program": "our DFT code", "energy_above_hull_meV_per_atom": 7, "magnetic_order": "antiferromagnetic"}, "notes_on_the_results": {"notes": ["The remaining notes are on the crystal's structure and ground state.", "The crystal lies 7 meV per atom above another structure of this formula, a measured one (COD 1507759) in space group R-3.", "A distortion to a lower symmetry shifts atoms by up to 0.05 Å, which is averaged out in the structure that is given.", "The crystal has moments on Nb, which has no U, and in our tests on such compounds the gap in r²SCAN+U was typically a third of HSE06's."]}, "run_times": {"this_property": ["Our DFT code, r²SCAN+U single point with density of states (16 atoms, 100 k-points, 700-point k-mesh for the density of states, spin-polarised): 43 s on 16 vCPUs (AMD EPYC)."]}}